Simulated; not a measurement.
{"formula": "V3CoNi4", "space_group": "I4/mmm", "property": "Bader charges", "method": {"name": "r²SCAN, with Bader's analysis of the density", "program": "our DFT code", "known_error": "In our tests on over 100 crystals, our DFT code's and VASP's mean charges of an element differed by 0.01 e in the median, and by about 0.3 e at most, in perchlorates, where our DFT code's match a calculation with all the electrons."}, "notes": ["Sites are numbered by element in the order of the structure's list, and are given only where an element's atoms differ by 0.05 e or more.", "A Bader charge is not an oxidation state: in a salt it's usually smaller, and in an alloy it also counts how the atoms share the space.", "Our own script averages the atoms' charges, and gives any maximum of the density on a bond between two like atoms of a non-metal or metalloid to those atoms.", "Electrons between the atoms, as in an electride, count as an atom's unless the density has a maximum there.", "The remaining notes are on the crystal's structure and ground state.", "r²SCAN puts the magnetic metals Cr, Fe and Co too low in energy beside many of their compounds, so one that has been made can seem unstable, most of all where that element is among its competing phases.", "r²SCAN can give a metal moments that are too large, or that the real one lacks, and can choose the wrong order."], "values": {"mean_charges_e": {"V": 0.88, "Co": -0.23, "Ni": -0.6}, "charges_of_unlike_sites_e": {"V1": 1.11, "V2": 0.77}, "mean_basin_volumes_Å3": {"V": 9.8, "Co": 11.4, "Ni": 12.3}}, "structure": {"cell": {"a": 3.496, "c": 14.782}, "sites": [["V", "2a", 0, 0, 0], ["V", "4e", 0, 0, 0.2529], ["Co", "2b", 0, 0, 0.5], ["Ni", "8g", 0, 0.5, 0.1212]], "relaxed_in": "r²SCAN", "starting_structure": "a calculated one from the Alexandria database"}, "ground_state": {"method": "r²SCAN", "program": "our DFT code", "energy_above_hull_meV_per_atom": 52, "magnetic_order": "ferrimagnetic"}, "run_times": {"this_property": ["Our DFT code, r²SCAN single point with Bader charges (8 atoms, 1,125 k-points, spin-polarised): 79 s on 4 vCPUs (AMD EPYC)."]}}